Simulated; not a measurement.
{"formula": "AgPtPS2", "space_group": "Cmc2_1", "property": "second-order optical susceptibility", "method": {"name": "r²SCAN perturbation theory to third order, for the electrons at low frequency with the ions held", "program": "The DFT code, with our own scripts for the figures over directions", "known_error": "In our tests on CdTe, ZnGeP₂, GaAs and ZnO, whose gaps in r²SCAN are under 1.5 eV, the largest entries were 1.2, 1.2, 1.35 and 3.2 times those measured with infrared light (ZnO's by Zu et al., arXiv:2304.14532), and a smaller entry was far rougher."}, "notes": ["The response has local fields but no excitons, and keeps r²SCAN's own gap, which is about 0.6 eV on its k-mesh, though a mesh can miss the band edges.", "d is half of χ⁽²⁾, in Voigt's notation with x, y and z along a, b and c. Symmetry, and Kleinman's at low frequency, gives the entries that aren't listed, and all change sign in the inverted crystal.", "A powder's d is Kurtz and Perry's root mean square over orientations, which ignores phase matching. The largest d is a size, without its sign.", "A direction in square brackets is a lattice vector's.", "The values leave out spin–orbit coupling.", "The remaining notes are on the crystal's structure and ground state.", "r²SCAN puts Cu's and Ag's filled d levels too high, so such a compound's gap is typically 0.6 to 1.1 eV too narrow, and can close."], "values": {"powder_d_pm_per_V": 93.0, "largest_d_with_pump_and_harmonic_polarised_alike_pm_per_V": 161, "light_polarised_for_that_d": "along [012]", "d_pm_per_V": {"d32": 148, "d33": -54.4, "d31": -6.9}, "refractive_indices_for_light_polarised": {"along a": 3.863, "along b": 3.588, "along c": 3.768}, "miller_ratio_pm_per_V": 0.042}, "structure": {"cell": {"a": 3.687, "b": 17.321, "c": 5.755}, "sites": [["Ag", "4a", 0, 0.0349, 0], ["Pt", "4a", 0, 0.311, 0.0117], ["P", "4a", 0, 0.2682, 0.4057], ["S", "4a", 0, 0.1011, 0.6066], ["S", "4a", 0, 0.3645, 0.6268]], "relaxed_in": "r²SCAN", "starting_structure": "a calculated one, made by putting other elements into a structure from the Materials Project or the Crystallography Open Database and relaxing it with the learned potential PET-OMat"}, "ground_state": {"method": "r²SCAN", "program": "dft", "energy_above_hull_meV_per_atom": 10, "magnetic_order": "none"}, "notes_on_the_results": {"notes": ["Miller's ratio is the powder's d over the cube of the mean linear susceptibility. The run bounds its own numerical error at 0.45 pm/V in an entry of d."]}, "run_times": {"this_property": ["r²SCAN DFPT Raman tensors and χ⁽²⁾ with their ground state (10 atoms, 48 k-points, 750-point k-mesh for the density and further k-points of its own for the field's response): 9.9 min on 16 vCPUs (AMD EPYC)."]}}